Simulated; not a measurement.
{"material": "amorphous Co₃₉B₂₃Fe₂₁Zr₁₇", "nominal_atomic_percent": {"B": 23.0, "Co": 39.0, "Fe": 21.0, "Zr": 17.0}, "how_its_cells_were_made": "The learned potential PET-OMat-S 1.0 cooled 4 melts of about 100 atoms (starting temperature 3100 to 3300 K) at 87 to 92 K/ps, with its pressure corrected to DFT's, to 45% of their starting temperature, and then to 300 K in a few ps. VASP, in r²SCAN at one k-point, with collinear spin from a ferromagnetic start, then relaxed each glass's atoms and volume at 0 K. So fast a quench leaves more disorder than a real glass has, and the composition may really crystallise or unmix.", "cell": "Number 1 of 4. One cell's values scatter about the glass's.", "atoms_in_the_cell": {"B": 23, "Co": 39, "Fe": 21, "Zr": 17}, "structure": {"method": "A learned potential's quench, relaxed in r²SCAN by VASP.", "cubic_cell_side_angstrom": 10.549, "positions_angstrom": {"B": [[0.65, 6.48, 1.74], [8.33, 0.73, 5.19], [7.92, 6.49, 2.11], [2.6, 5.9, 9.7], [0.78, 8.78, 8.88], [6.41, 9.73, 2.12], [6.3, 7.05, 1.88], [6.14, 8.71, 7.4], [7.21, 3.2, 9.13], [5.8, 4.6, 0.06], [8.34, 7.83, 1.1], [2.86, 10.37, 6.54], [4.46, 1.81, 1.8], [8.31, 7.19, 4.92], [5.15, 9.4, 4.73], [9.1, 0.89, 1.24], [8.44, 2.13, 8.47], [3.6, 7.14, 2.93], [2.0, 4.42, 8.84], [7.35, 8.18, 10.16], [3.9, 9.97, 0.05], [6.59, 4.16, 4.28], [7.77, 9.3, 6.94]], "Co": [[6.79, 10.52, 4.16], [9.5, 6.17, 0.9], [4.75, 0.01, 2.85], [6.51, 8.14, 5.44], [9.72, 8.9, 7.62], [6.21, 10.5, 6.54], [3.29, 1.88, 3.57], [4.46, 0.7, 5.18], [5.5, 8.58, 0.52], [7.83, 2.41, 4.01], [5.02, 9.95, 8.79], [2.07, 0.57, 8.28], [8.57, 0.59, 7.14], [2.21, 1.7, 5.82], [9.83, 2.17, 5.2], [1.78, 10.03, 10.38], [9.12, 5.44, 9.36], [8.46, 4.17, 7.69], [2.92, 2.96, 7.89], [1.52, 2.5, 9.79], [2.81, 0.4, 1.65], [6.34, 1.31, 8.66], [5.64, 2.72, 0.54], [7.74, 1.58, 10.41], [5.67, 0.34, 0.45], [1.87, 4.6, 6.45], [0.53, 1.02, 1.25], [4.27, 8.83, 6.54], [8.74, 9.16, 5.26], [6.88, 6.2, 3.81], [5.26, 8.19, 3.05], [1.65, 8.85, 7.03], [1.11, 3.35, 4.38], [4.27, 1.17, 7.37], [6.48, 5.07, 8.72], [5.82, 7.54, 8.88], [1.09, 7.53, 0.01], [5.55, 2.41, 3.48], [7.99, 9.75, 0.84]], "Fe": [[7.09, 6.27, 0.15], [3.19, 8.53, 1.45], [9.84, 2.49, 2.77], [9.19, 0.23, 3.33], [1.11, 1.01, 3.51], [4.5, 6.84, 4.92], [10.51, 7.62, 5.5], [5.13, 3.23, 8.47], [2.46, 6.92, 6.16], [7.4, 9.71, 8.94], [6.43, 5.41, 6.0], [0.92, 4.98, 0.02], [3.74, 1.49, 10.0], [7.15, 1.19, 2.1], [9.42, 8.03, 9.82], [10.54, 4.65, 2.46], [3.67, 4.1, 10.22], [4.63, 6.35, 0.09], [2.62, 6.13, 1.28], [9.59, 6.8, 3.28], [7.81, 8.47, 3.1]], "Zr": [[9.98, 0.3, 9.43], [8.03, 6.97, 7.52], [4.79, 4.94, 2.46], [9.66, 3.16, 0.01], [9.13, 4.77, 5.07], [0.29, 10.52, 5.88], [3.16, 8.23, 9.04], [7.63, 4.08, 2.01], [2.1, 3.12, 1.73], [4.03, 3.69, 5.37], [0.62, 6.36, 8.07], [4.13, 5.7, 7.76], [0.17, 2.89, 7.55], [1.78, 5.94, 3.92], [2.75, 9.21, 4.23], [6.88, 2.56, 6.33], [0.06, 8.99, 1.92]]}}, "density": {"method": "The volume that VASP's r²SCAN gave after the learned potential's quench.", "known_error": "Against 31 measured amorphous metals it was 3% high on average, and its root-mean-square error in a change was 9%.", "g_per_cm3": 7.46}}